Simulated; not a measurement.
{"what": "One Ar atom of 75 eV hits a monolayer of MoS₂, along the normal, as an ion from a plasma would", "aimed_at": "a point 0.1 Å from the highest Mo atom", "series": "Other records change one of the energy, the projectile, the angle, the aim and the surface.", "method": "Born–Oppenheimer dynamics on r²SCAN forces from plane-wave PAW DFT in VASP, at a cutoff of 400 eV, with the PAW files S_GW, Mo_sv_GW and Ar_GW, the Γ point, Gaussian smearing of 0.08 eV and no dipole correction. Our script moved the atoms by velocity Verlet, with a varying time step. The slab was relaxed in r²SCAN, to forces of 0.01 eV/Å, and starts at rest, with no thermal or zero-point motion. The Ar arrives as a neutral atom with 75 eV far from the surface, and stands for an ion that has been neutralised on its way in. Atoms over 7.1 Å to the side of the first contact have a weak friction, which takes up what would have spread sideways, unless the projectile has touched them or they're off their sites. Spin-polarised states are tried as atoms come loose. They're also tried every 70 steps while a bond is broken. Up to 32 more trials come every four steps while a recoil of B, C, N, O, S, Se, Mo or W that has been torn from its bonds has no moment, or has come back with a high spin (when a lower one is tried), and up to 20 of them every ten steps while a bond is broken and there's no spin. A torn recoil counts as loose. If a trial's state is lower, and the atom or group that gains the moment is loose, that gets the difference back as motion, having been pulled back by too high a state. Otherwise the difference is lost. Whatever comes clear of the slab is taken out of the cell, and its energy is corrected for the rest of its way by calculating it and the slab apart. The run ends 60 fs after the last atom had 1 eV or was on its way out, or at a limit of time or steps. It goes on for up to 510 fs after the hardest collision while a halogen, or a projectile heavier than He, is driven in and most of the energy is potential, since it may then rebound. If a bond has changed, or the slab has gained or lost an atom, it's then relaxed with its back held, which is a sudden quench.", "surface": "The sheet has the bulk crystal's lattice, and hangs free. For this impact it was repeated sideways, to 2.25 times the area. The cell is Mo₃₆S₇₂, over 314 Å², and 3.1 Å thick.", "known_errors": "This is one trajectory, and no yield or mean. The first collision changes smoothly with the aim and the energy, but what leaves and what damage stays can change wholly with a shift of a few tenths of an Å, as a real surface's vibrations would bring. The surface is undamaged, where one under a plasma is soon disordered. The electrons stay in their ground state, so an ion's neutralisation energy and any heating of the electrons are left out. Along the part of its path that lies no more than 1 Å outside the slab, Lindhard and Scharff's formula puts the projectile's loss to them at 2.0 eV (3% of its energy), which is only a rough guide for so slow an atom. The usual cells' sizes and frictions were tested with the learned potential NEP89 and a ZBL repulsion, on 780 impacts of Ar at 25 to 75 eV on 13 surfaces, against cells of about 800 to 1,500 atoms, which for the amorphous ones were wider but no deeper. The projectile's fate was the same in 97%, and the energy that it kept differed by a mean 0.4% of the impact's. Where either cell lost an atom off its top, both lost as many in about 70%. The counts of broken bonds differed by 28% of their mean. The sheet has no substrate, which would stiffen it, and could catch or send back what passes through. This sort of impact hasn't been checked against measurements.", "depths": "Depths count down from the host's top, which is the highest atom of its own elements in the slab at rest, outside any loose molecule, and are negative above that. Bonds are judged by distance.", "first_atoms_near_the_line_of_flight_in_r²SCAN": [{"atom": "S", "depth_Å": 0.0, "off_the_line_by_Å": 1.77, "bonded_to": "3 Mo", "its_shortest_bond_Å": 2.4, "Bader_charge_e": -0.65}, {"atom": "S", "depth_Å": 0.0, "off_the_line_by_Å": 1.8, "bonded_to": "3 Mo", "its_shortest_bond_Å": 2.4, "Bader_charge_e": -0.65}, {"atom": "S", "depth_Å": 0.0, "off_the_line_by_Å": 1.93, "bonded_to": "3 Mo", "its_shortest_bond_Å": 2.4, "Bader_charge_e": -0.65}, {"atom": "Mo", "depth_Å": 1.56, "off_the_line_by_Å": 0.1, "bonded_to": "6 S", "its_shortest_bond_Å": 2.4, "Bader_charge_e": 1.29}], "outcome_in_r²SCAN": "The Ar is reflected, and keeps 11.44 eV (15.3% of its energy). Knocked out through the back: Mo. Once relaxed, atoms of the slab that have moved by over 1 Å: 1 S (it began level with the host's top). The furthest move is 1.65 Å. Bonds between its remaining atoms that are broken: none. New ones: 1 S–S (2.03 Å).", "the_trajectory_in_r²SCAN": {"fs": 429, "steps": 161, "the_projectile's_greatest_depth_Å": 0.41, "its_closest_approaches_Å": {"Mo": 1.29, "S": 1.87}, "falls_to_a_lower_electronic_state": ["0.27 eV at 31 fs", "0.10 eV at 46 fs, of which 0.09 went back into motion", "0.04 eV at 97 fs, of which 0.02 went back into motion"], "what_came_clear": [{"what": "Ar", "through": "the top", "clear_after_fs": 84, "kinetic_energy_far_away_eV": 11.44, "degrees_from_the_normal": 11, "turned_by_degrees": 169, "cost_of_the_rest_of_its_way_when_taken_out_eV": 0.02}, {"what": "Mo", "through": "the back", "clear_after_fs": 97, "from_depths_Å": [1.6], "kinetic_energy_far_away_eV": 29.11, "degrees_from_the_normal": 3, "cost_of_the_rest_of_its_way_when_taken_out_eV": 0.26}], "greatest_kinetic_energy_of_one_of_the_slab's_atoms_eV": {"S": {"in_the_trajectory": 3.98, "from_a_head-on_collision_of_two_free_atoms": 74.1}, "Mo": {"in_the_trajectory": 41.29, "from_a_head-on_collision_of_two_free_atoms": 62.26}}, "where_the_energy_is_at_the_end_eV": {"the_motion_of_all_that_left": 40.55, "the_motion_of_all_that_stayed": 9.12, "potential_energy": 21.8, "taken_up_by_friction": 3.33, "lost_in_changes_of_electronic_state": 0.4, "lost_by_the_total's_error": -0.21}, "some_steps": {"columns": ["fs", "the projectile's depth, Å", "its kinetic energy, eV", "its nearest atom, Å", "the slab's kinetic energy, eV", "the potential energy, eV"], "rows": [[0.7, -3.27, 75.02, "S 3.72", 0.0, -0.02], [4.1, -2.62, 74.85, "S 3.16", 0.0, 0.16], [7.5, -1.97, 73.65, "S 2.65", 0.0, 1.36], [11.0, -1.32, 68.85, "S 2.22", 0.08, 6.1], [14.7, -0.68, 58.36, "S 1.93", 0.75, 15.96], [18.7, -0.04, 42.8, "Mo 1.61", 3.24, 28.89], [22.7, 0.38, 4.45, "Mo 1.29", 16.18, 54.86], [28.4, 0.23, 8.16, "Mo 1.90", 48.15, 18.94], [46.4, -1.0, 11.12, "S 2.87", 47.88, 16.2], [55.8, -1.68, 11.39, "S 3.22", 42.9, 20.92], [65.4, -2.38, 11.47, "S 3.55", 38.12, 25.62], [82.0, -3.59, 11.47, "S 4.10", 34.23, 29.51], [125.4, null, null, null, 10.95, 23.49], [424.7, null, null, null, 9.39, 21.57]]}}, "the_hardest_collision": {"about": "The step with the greatest force on the projectile, before anything had left. Its potential energy counts from the slab at rest and the projectile far away, and is a single point in each method on r²SCAN's structures.", "fs": 22.7, "depth_Å": 0.38, "nearest_atom": "Mo", "distance_Å": 1.29, "r²SCAN_force_eV_per_Å": 153.5, "the_projectile's_kinetic_energy_eV": 4.45, "potential_energy_eV": {"r²SCAN": 54.86, "r²SCAN+rVV10": 54.68, "PBEsol": 52.83, "RPBE": 55.25}, "the_methods'_spread": "2.42 eV, which is 3% of the impact's energy"}, "afterwards": {"about": "The slab was relaxed in r²SCAN to forces of 0.06 eV/Å, which can leave a few tenths of an eV of strain. The lasting energy is that of this slab, and of each atom or group that was taken out, relaxed and at rest, over the untouched slab's and the free projectile's. The other methods' are single points on r²SCAN's structures. One k-point couples the damage to its periodic images, so each method's value includes +0.03 eV, by which a shifted 2×2 mesh changes r²SCAN's on the same structures. Places are given less the layer's own drift and ripples.", "lasting_energy_eV (negative is downhill)": {"r²SCAN": 13.17, "r²SCAN+rVV10": 13.52, "PBEsol": 14.48, "RPBE": 12.71}, "methods_on_its_sign": "they agree", "starting_places_with_no_like_atom_within_1_Å": "1 Mo and 1 S", "the_furthest_moves_of_over_1_Å": ["S from -1.68 -0.95 0.00 to -0.96 -0.52 -1.42"]}, "starting_structure": {"about": "36 atoms at and beneath the first contact, relaxed in r²SCAN. All places are in Cartesian Å, with x and y from the aim, and z from the host's top. The line of flight crosses x = y = 0 at z = -1.56.", "cell": [[-19.039, 0.0, 0.0], [-9.52, -16.488, 0.0], [0.0, 0.0, 17.1]], "r²SCAN_gap_on_these_k-points_eV": 1.78, "atoms": ["S 1.49 -0.95 0.00", "S -0.10 1.80 0.00", "S -1.68 -0.95 0.00", "S 3.08 1.80 0.00", "S -0.10 -3.70 0.00", "S -3.27 1.80 0.00", "S 4.66 -0.95 0.00", "S 1.49 4.55 0.00", "S 3.08 -3.70 0.00", "S -1.68 4.55 0.00", "S -3.27 -3.70 0.00", "S -4.86 -0.95 0.00", "Mo -0.10 -0.03 -1.56", "Mo 3.08 -0.03 -1.56", "Mo 1.49 2.71 -1.56", "Mo 1.49 -2.78 -1.56", "Mo -1.68 2.71 -1.56", "Mo -1.68 -2.78 -1.56", "Mo -3.27 -0.03 -1.56", "Mo 4.66 2.71 -1.56", "Mo 4.66 -2.78 -1.56", "Mo -0.10 5.46 -1.56", "Mo -0.10 -5.53 -1.56", "Mo -4.86 2.71 -1.56", "S 1.49 -0.95 -3.11", "S -0.10 1.80 -3.11", "S -1.68 -0.95 -3.11", "S 3.08 1.80 -3.11", "S -0.10 -3.70 -3.11", "S -3.27 1.80 -3.11", "S 4.66 -0.95 -3.11", "S 1.49 4.55 -3.11", "S 3.08 -3.70 -3.11", "S -1.68 4.55 -3.11", "S -3.27 -3.70 -3.11", "S -4.86 -0.95 -3.11"]}, "run_times": ["r²SCAN relaxation in VASP (108 atoms): 1,553 s on 32 vCPUs (AMD EPYC).", "single points of a free atom or molecule in VASP, in several spin states (r²SCAN), 2 runs (1 atoms): 32 to 623 s each on 16 vCPUs (AMD EPYC).", "a leg of a r²SCAN trajectory in VASP, 12 runs (109 atoms): 3,381 to 20,127 s each on 32 vCPUs (AMD EPYC, Intel Xeon).", "single points in VASP (r²SCAN, r²SCAN+rVV10, PBEsol, RPBE), 3 runs (107 to 109 atoms): 670 to 1,070 s each on 32 vCPUs (AMD EPYC, Intel Xeon).", "single points of a free atom or molecule in VASP, in several spin states (r²SCAN, r²SCAN+rVV10, PBEsol, RPBE), 2 runs (1 atoms): 54 to 851 s each on 16 vCPUs (AMD EPYC, Intel Xeon).", "r²SCAN relaxation in VASP, after an impact (107 atoms): 4,469 s on 32 vCPUs (AMD EPYC).", "single point in VASP (r²SCAN), 2 runs (107 to 108 atoms): 1,017 to 1,267 s each on 32 vCPUs (AMD EPYC, Intel Xeon).", "r²SCAN single point in VASP, with Bader's charges by critic2 (108 atoms): 309 s on 32 vCPUs (AMD EPYC)."]}